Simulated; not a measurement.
{"formula": "ZnMoO4", "space_group": "P2/c", "property": "vacancy", "of": {"defect": "O vacancy", "site": ["O", "4g", 0.2825, 0.3945, 0.0598], "charge": 0}, "method": {"name": "r²SCAN supercell, relaxed in a fixed cell", "program": "dft", "known_error": "In 25 pure metals the vacancy's energy was 0.3 eV from the measured one on average and up to 1.1 eV off, and O's in twelve oxides 0.8 eV and up to 1.9; no alloy or metallic compound was checked, and of magnetic compounds only two oxides, whose O vacancies were 0.3 and 0.9 eV too high."}, "notes": ["It is in a supercell of 96 atoms that repeats every 11.0 Å.", "In the compound the chemical potential of O is at most its element's, and wherever it is lower, the vacancy costs less by as much.", "This functional tends to spread electrons that may really be localised, with a distortion and a deep level, and no starting structure was made to localise one.", "Only the neutral defect was calculated, though in a crystal with a gap a charged one may cost less.", "An element's sites are numbered in the order in which the structure lists them.", "The remaining notes are on the crystal's structure and ground state.", "The gap in r²SCAN is typically 20 to 30% too narrow, by our tests."], "values": {"formation_energy_with_its_atom_put_in_its_element_eV": 4.4, "the_same_with_no_atom_moved_eV": 4.75, "element_as": "O₂ molecules", "change_of_net_moment_muB": null}, "structure": {"cell": {"a": 4.677, "b": 5.742, "c": 4.869, "beta": 90.12}, "sites": [["Zn", "2e", 0, 0.1873, 0.25], ["Mo", "2f", 0.5, 0.6898, 0.25], ["O", "4g", 0.2444, 0.1233, 0.5942], ["O", "4g", 0.2825, 0.3945, 0.0598]], "relaxed_in": "r²SCAN", "starting_structure": "a calculated one from the Materials Project"}, "ground_state": {"method": "r²SCAN", "program": "dft", "energy_above_hull_meV_per_atom": 0, "magnetic_order": "none"}, "notes_on_the_results": {"notes": ["Of the sites that DFT relaxed, the cheapest is O2.", "Relaxing moves the nearest atoms: 2 Mo by 0.16 Å outwards on average; 1 Zn by 0.31 Å outwards.", "It has a moment of 0.36 μB. This cell's electrons don't divide between the spins in whole numbers, as a lone defect's would, so its moment is unsure. The crystal's gap in r²SCAN is 2.53 eV, and the vacancy leaves 1.0 electrons in it, about 1.9 eV above the valence band, and 1.0 electrons in the conduction band or near it. Electrons or holes crowd the band of so small a cell, and an estimate of that, 0.07 eV, has been taken off the energy. Even so, the vacancy's energy can lie 0.5 eV from a lone one's.", "A learned potential (PET-OMat) gave DFT its first guesses, and found no other low minimum by pushing the atoms around this vacancy. From the undistorted crystal, DFT reached the same energy. Also relaxed: O1, 0.14 eV higher (its largest move is Mo's 0.50 Å and its highest filled level lies about 2.6 eV above the valence band)."]}, "run_times": {"this_property": ["The learned potential PET-OMat, relaxations of a supercell with a vacancy (95 atoms, 2 defect positions): 1.8 min on 16 vCPUs (AMD EPYC).", "r²SCAN relaxation in a fixed cell, 6 runs (95 atoms, 9 k-points): from 5 s (7 steps) to 9 s (spin-polarised, 10 steps) on one H100 GPU, summing to 39 s.", "r²SCAN relaxation in a fixed cell, 3 runs (9 k-points): from 36 s (96 atoms, 5 steps) to 2.5 min (95 atoms, spin-polarised, 7 steps) on 16 vCPUs, summing to 5.2 min.", "r²SCAN single point, 13 runs: from 5 s (12 atoms, 72 k-points) to 8.7 min (95 atoms, 9 k-points, spin-polarised) on 4 vCPUs, summing to 46 min.", "r²SCAN single point (95 atoms, 9 k-points, spin-polarised): 6 s on one H100 GPU.", "r²SCAN single point, 2 runs (95 atoms, 16 k-points, spin-polarised): 95 s to 1.8 min each on 16 vCPUs.", "Together these used 5.8 vCPU-hours and 45 s of an H100.", "Its runs, timed or not, include those on the perfect crystal, but not any shared ones behind its element's energy."]}}